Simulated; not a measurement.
{"formula": "AgSnSeF", "space_group": "P4/nmm", "property": "infrared spectrum", "method": {"name": "r²SCAN, from the harmonic vibrations at Γ and the Born charges", "program": "dft", "known_error": "In our tests of r²SCAN on 200 measured infrared and Raman lines of 41 crystals, half of the frequencies were within 1.6% and nine in ten within 7%, soft ones worst, but no intensity was compared with a measurement."}, "notes": ["By symmetry, the optical modes are 2A1g + 2B1g + 4Eg, seen in Raman spectra alone; and 3A2u + 3Eu, seen in infrared spectra alone.", "Only a few kinds of bond are examined in naming a mode's motion, so it may also stretch others.", "The lines are at their harmonic, transverse frequencies, and a negative one is imaginary. Stability away from Γ wasn't calculated. Intensities are areas, averaged over directions and for a mole of the formula as it's written. A relative one has the largest as 100, and is null where symmetry forbids the line. Brackets give the direction of the field that is absorbed. Only the main shares of the kinetic energy are given.", "The values leave out spin–orbit coupling.", "The remaining notes are on the crystal's structure and ground state.", "r²SCAN puts Cu's and Ag's filled d levels too high, so such a compound's gap is typically 0.6 to 1.1 eV too narrow, and can close."], "caution": "Some of these results are doubtful; see the notes after them.", "values": {"infrared_active_lines": 6, "strongest_line_cm-1": null, "as_calculated_for_the_unstable_structure": {"strongest_line_cm-1": null, "its_intensity_km_per_mol": null, "total_intensity_km_per_mol": 2336, "highest_polar_longitudinal_frequency_cm-1": 339, "lines": [{"frequency_cm-1": -97, "symmetry": "Eu (⊥ c)", "relative_intensity": 100, "raman_active": false, "kinetic_energy": "Sn 40%, F 31%, Se 28%"}, {"frequency_cm-1": -82, "symmetry": "Eg", "relative_intensity": null, "raman_active": true, "kinetic_energy": "Sn 84%"}, {"frequency_cm-1": 42, "symmetry": "Eu (⊥ c)", "relative_intensity": 2, "raman_active": false, "kinetic_energy": "Ag 66%, Sn 21%", "motion": "stretches Ag–Se"}, {"frequency_cm-1": 60, "symmetry": "A2u (∥ c)", "relative_intensity": 19, "raman_active": false, "kinetic_energy": "Sn 57%, Se 37%"}, {"frequency_cm-1": 68, "symmetry": "B1g", "relative_intensity": null, "raman_active": true, "kinetic_energy": "Ag 100%", "motion": "stretches Ag–Se"}, {"frequency_cm-1": 80, "symmetry": "Eg", "relative_intensity": null, "raman_active": true, "kinetic_energy": "Se 79%"}, {"frequency_cm-1": 110, "symmetry": "A2u (∥ c)", "relative_intensity": 15, "raman_active": false, "kinetic_energy": "Ag 57%, F 22%, Se 18%", "motion": "stretches Ag–Se"}, {"frequency_cm-1": 110, "symmetry": "Eu (⊥ c)", "relative_intensity": 0, "raman_active": false, "kinetic_energy": "F 57%, Se 41%"}, {"frequency_cm-1": 128, "symmetry": "Eg", "relative_intensity": null, "raman_active": true, "kinetic_energy": "Ag 87%", "motion": "stretches Ag–Se"}, {"frequency_cm-1": 134, "symmetry": "A1g", "relative_intensity": null, "raman_active": true, "kinetic_energy": "Sn 78%, Se 22%"}, {"frequency_cm-1": 161, "symmetry": "A1g", "relative_intensity": null, "raman_active": true, "kinetic_energy": "Se 78%, Sn 22%", "motion": "stretches Ag–Se"}, {"frequency_cm-1": 186, "symmetry": "B1g", "relative_intensity": null, "raman_active": true, "kinetic_energy": "F 100%"}, {"frequency_cm-1": 194, "symmetry": "Eg", "relative_intensity": null, "raman_active": true, "kinetic_energy": "F 88%"}, {"frequency_cm-1": 242, "symmetry": "A2u (∥ c)", "relative_intensity": 29, "raman_active": false, "kinetic_energy": "F 71%, Se 21%"}]}}, "structure": {"origin_choice": 2, "cell": {"a": 4.059, "c": 9.476}, "sites": [["Ag", "2a", 0.75, 0.25, 0], ["Sn", "2c", 0.25, 0.25, 0.3452], ["Se", "2c", 0.25, 0.25, 0.7984], ["F", "2b", 0.75, 0.25, 0.5]], "relaxed_in": "r²SCAN", "starting_structure": "a calculated one from the Open Quantum Materials Database"}, "ground_state": {"method": "r²SCAN", "program": "dft", "energy_above_hull_meV_per_atom": 88, "magnetic_order": "none"}, "notes_on_the_results": {"notes": ["The mode at 97i cm⁻¹ would give the strongest line if its frequency were real. No line or strength counts as a value, since the structure is unstable.", "The Born charges, as means over directions and each element's atoms, are 1.17 for Ag, 4.91 for Sn, −3.24 for Se and −2.84 for F. A line's dipole needn't follow from the mean Born charges, since their principal values run from −3.87 to −1.97 for Se and from −3.58 to −2.47 for F.", "An imaginary frequency means that in r²SCAN the crystal would distort along that vibration. Moving the atoms along the vibration at 97i cm⁻¹ would lower the space group to Aem2 or Pmn2_1, or further, depending on how its components are combined."]}, "run_times": {"this_property": ["r²SCAN DFPT Γ-point phonons, permittivity and Born charges with their ground state (8 atoms, 100 k-points, further k-points of its own for the field's response): 28 s on 16 vCPUs (Intel Xeon)."]}}